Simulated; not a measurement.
{"formula": "CoRh4Zn2Ge", "space_group": "P4/mmm", "property": "plasma frequency and Fermi velocity", "method": {"name": "r²SCAN", "program": "The DFT code and BoltzTraP2 26.3.1", "known_error": "In our tests on 28 metals, its plasma frequencies missed the measured ones by 13% in the median and were mostly too high, most of all in the magnets Fe and FeSn, at 1.7 and 2.6 times the measured."}, "notes": ["BoltzTraP2 interpolated the bands from 189 irreducible k-points. The sums over the Fermi surface are at 300 K, without spin–orbit coupling. The plasma frequency is Drude's, unscreened. All electrons are taken to have one mean free path λ, which isn't calculated. Correlations that make electrons heavier are left out.", "These are the figures of the magnetic order that is given, and can change much with that order.", "The remaining notes are on the crystal's structure and ground state.", "r²SCAN puts the magnetic metals Cr, Fe and Co too low in energy beside many of their compounds, so one that has been made can seem unstable, most of all where that element is among its competing phases.", "r²SCAN can give a metal moments that are too large, or that the real one lacks, and can choose the wrong order."], "structure": {"cell": {"a": 4.224, "c": 5.935}, "sites": [["Co", "1a", 0, 0, 0], ["Rh", "4i", 0, 0.5, 0.2541], ["Zn", "1b", 0, 0, 0.5], ["Zn", "1c", 0.5, 0.5, 0], ["Ge", "1d", 0.5, 0.5, 0.5]], "relaxed_in": "r²SCAN", "starting_structure": "a calculated one from the Open Quantum Materials Database"}, "values": {"plasma_frequency_eV": 4.02, "rms_fermi_velocity_1e5_m_per_s": 5.81, "resistivity_times_mean_free_path_1e-16_ohm_m2": 21.1, "lowest_plasma_frequency_eV": 3.83, "highest_plasma_frequency_eV": 4.1, "resistivity_times_mean_free_path_along_best_axis_1e-16_ohm_m2": 19.0, "resistivity_times_mean_free_path_along_worst_axis_1e-16_ohm_m2": 27.0, "spin_polarisation_of_current_percent": 46}, "ground_state": {"method": "r²SCAN", "program": "dft", "energy_above_hull_meV_per_atom": 48, "magnetic_order": "ferromagnetic"}, "notes_on_the_results": {"notes": ["The plasma frequency is 4.10 eV in the ab plane and 3.83 along c, with a root mean square of 4.02.", "The resistivity times λ is 19.0 × 10⁻¹⁶ Ω m² in the ab plane and 27.0 along c, with a harmonic mean of 21.1.", "The mean plasma frequency is 3.43 eV for the majority spin and 2.09 eV for the minority spin, which add in squares. In these sums the two spins have 0.09 and 0.15 states per eV and atom, with root-mean-square velocities of 8.14 and 3.81 × 10⁵ m/s. With one relaxation time, the current's spin polarisation is 46%, in favour of the majority spin."]}, "run_times": {"this_property": ["r²SCAN single point with band energies, 3 runs (8 atoms, 810 k-points, spin-polarised): from 13 s (bands at 84 k-points) to 24 s (bands at 320 k-points) on 16 vCPUs (AMD EPYC), summing to 53 s.", "BoltzTraP2, band interpolation and Boltzmann transport, 2 runs (8 atoms, 15 bands): 13 s (84 irreducible k-points) and 15 s (189 irreducible k-points) on 4 vCPUs (AMD EPYC).", "Together these used 16 vCPU-minutes."]}}